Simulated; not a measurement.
{"material": "PtIn₂ on 4H-SiC(0001)", "family": "contacts to silicon carbide", "design": {"semiconductor": "4H-SiC", "face": "(0001)", "contact": "PtIn2"}, "name": "PtIn₂ on 4H-SiC(0001)", "semiconductor": "4H-SiC", "semiconductor_face": "(0001)", "contact": "PtIn2", "contact_structure": "relaxed from COD 9009697", "contact_space_group": "Fm-3m", "spin": "none, so any magnetic order is left out", "terminating_element": null, "segregated_element": null, "method": "Periodic cells of alternating semiconductor and contact, each with two interfaces and its own orientation of the contact, which takes the strain. The learned potential PET-MAD chose each cell's endings and arrangement. Our DFT code then relaxed all but the semiconductor's middle in r²SCAN (PAW, 480 eV). A barrier joins r²SCAN's Fermi level to the bulk's HSE06 band edges through the electrostatic potential in that middle, with spin–orbit coupling in the valence edge. It is the named face's, and the interface energy is the mean of that face's and the opposite one's. The interface energy is against the bulk semiconductor and the strained contact, whose strain energy is the learned potential's, at the chemical potentials given, which are in the middle of any range that is left free, and against the pure element for any added atoms. That with no reservoir has each cell at the potentials that favour it least, of those that the two crystals allow. A relaxation has settled once its forces are under 0.12 eV/Å and the next step promises under 0.03 eV, or once they are under 0.35 eV/Å and two steps have gained under 0.03 eV.", "check_against_measurements": {"summary": "This method failed its comparison with measurements on such contacts. Against 8 published barriers of cleanly laid or reacted contacts on bare 6H-SiC, it was 0.39 eV off (root mean square), and 0.18 eV too high on average. Seven more, on oxygen-covered 3C-SiC, were 0.71 eV too low. Over all 15, the difference between two contacts was 0.51 eV off, which is worse than the 0.41 eV of predicting none, and had the right sign in only 12 of 23 pairs that differ by 0.2 eV or more. Most compounds, and interface energies, are unchecked. The calculated gaps are 0.11 to 0.14 eV under the measured ones in Hara's thesis (Kyoto University). So these values are this method's, and aren't known to be a real contact's.", "properties": {}}, "notes": ["on this polar face the barrier is rough, as the potential's slope in the semiconductor's middle is followed in a straight line to the face", "every interface is clean and at 0 K; the search lets the outer 3 to 4 Å of each crystal mix, which for a reactive metal can take up most or all of the contact, as that may be only 11 Å thick", "the search is short and can miss the lowest arrangement, and the barriers have no image lowering or band bending", "the k-mesh is shifted to leave out the zone's centre, so states at a band's very edge aren't sampled; a negative barrier means that the Fermi level lies in the band, and its size is rough", "VASP supplied the band edges' small steps from the k-mesh to the true extrema, and the spin–orbit shift", "the search could add or remove outer atoms, so the element that meets the contact needn't be the one that usually ends this face"], "electron_barrier_eV": 1.49, "hole_barrier_eV": 1.64, "hse06_band_gap_eV": 3.14, "interface_energy_J_per_m2": 1.71, "interface_energy_with_no_reservoir_J_per_m2": 2.78, "values_are": "means over the cells", "cells_without_a_result": 0, "barrier_standard_error_eV": 0.19, "barrier_standard_error_is": "from the 0.27 eV by which such a contact's cells usually scatter", "chemical_potentials_against_the_elements_eV": {"Si": -0.36, "C": -0.36, "Pt": -0.91, "In": -0.46}, "cells": [{"contact_face": "(111)", "contact_strains_percent": [3.8, 3.8], "area_angstrom2": 57.4, "formula": "C56In24Pt18Si64", "electron_barrier_eV": 1.51, "hole_barrier_eV": 1.63, "interface_energy_J_per_m2": 1.67, "rough_electron_barrier_at_the_opposite_face_eV": 1.29, "k_mesh": [4, 4, 1], "largest_force_eV_per_angstrom": 0.074, "relaxation_settled": true, "thickest_mixed_layer_angstrom": 0.2, "contact_atoms": 42, "contact_atoms_over_3.6_angstrom_from_the_semiconductors": 27, "structure_from_the_learned_potential": {"lattice_angstrom": [[-1.538, 7.991, 0.0], [-6.152, -5.327, 0.0], [2.427, -0.194, 38.368]], "species": ["In", "In", "In", "In", "In", "In", "Pt", "Pt", "Pt", "Pt", "Pt", "Si", "Si", "Si", "Si", "Si", "Si", "Si", "C", "C", "C", "C", "C", "C", "C", "Si", "Si", "Si", "Si", "Si", "Si", "Si", "C", "C", "C", "C", "C", "C", "C", "Si", "Si", "Si", "Si", "Si", "Si", "Si", "C", "C", "C", "C", "C", "C", "C", "Si", "Si", "Si", "Si", "Si", "Si", "Si", "C", "C", "C", "C", "C", "C", "C", "Si", "Si", "Si", "Si", "Si", "Si", "Si", "C", "C", "C", "C", "C", "C", "C", "Si", "Si", "Si", "Si", "Si", "Si", "Si", "C", "C", "C", "C", "C", "C", "C", "Si", "Si", "Si", "Si", "Si", "Si", "Si", "C", "C", "C", "C", "C", "C", "C", "Si", "Si", "Si", "Si", "Si", "Si", "Si", "C", "C", "C", "C", "C", "C", "C", "Si", "Si", "Si", "Si", "Si", "Si", "Si", "Pt", "Pt", "Si", "Pt", "Pt", "In", "In", "In", "In", "In", "In", "Pt", "Pt", "Pt", "In", "In", "In", "In", "In", "In", "Pt", "Pt", "Pt", "In", "In", "In", "In", "In", "In", "Pt", "Pt", "Pt"], "cartesian_positions_angstrom": [[-4.75, -2.584, -14.509], [-1.646, 6.283, -14.41], [-3.217, 1.93, -13.912], [-3.786, 4.954, -12.608], [-0.17, 0.779, -12.566], [-5.423, -0.168, -12.576], [-1.58, 6.223, -11.438], [-4.681, 2.613, -11.181], [-1.433, 2.948, -11.131], [-4.666, -2.688, -11.115], [-2.918, -0.44, -11.073], [-2.981, 1.642, -9.913], [-6.0, 1.289, -9.777], [-2.095, 4.627, -9.715], [-4.473, 4.443, -9.709], [-4.76, -0.758, -9.688], [-6.259, -3.679, -9.68], [-1.099, -0.498, -9.69], [-3.067, 1.759, -7.961], [-6.154, 1.744, -7.905], [-1.573, 4.466, -7.884], [-1.492, -0.874, -7.865], [-4.645, 4.417, -7.846], [-4.595, -0.904, -7.836], [-6.162, -3.516, -7.825], [-3.089, 3.53, -7.255], [-3.053, -1.781, -7.256], [-6.171, 3.533, -7.255], [-4.598, 0.886, -7.253], [-6.168, -1.751, -7.244], [-1.543, 0.902, -7.225], [-1.528, 6.216, -7.212], [-1.548, 0.893, -5.342], [-3.076, 3.539, -5.36], [-6.157, -1.766, -5.351], [-1.534, 6.215, -5.334], [-3.066, -1.778, -5.359], [-4.605, 0.894, -5.359], [-6.159, 3.542, -5.357], [-6.154, -3.549, -4.723], [-1.542, 4.437, -4.716], [-4.61, -0.886, -4.727], [-6.148, 1.773, -4.716], [-1.537, -0.887, -4.716], [-3.078, 1.776, -4.712], [-4.616, 4.434, -4.728], [-6.152, -3.552, -2.836], [-1.538, 4.44, -2.836], [-4.614, -0.888, -2.836], [-6.152, 1.776, -2.836], [-1.538, -0.888, -2.836], [-3.076, 1.776, -2.836], [-4.614, 4.44, -2.836], [-4.614, -2.664, -2.205], [-6.152, 0.0, -2.205], [-3.076, 0.0, -2.205], [-4.614, 2.664, -2.205], [0.0, 0.0, -2.205], [-1.538, 2.664, -2.205], [-3.076, 5.327, -2.205], [-4.614, -2.664, -0.312], [-6.152, 0.0, -0.312], [-3.076, 0.0, -0.312], [-4.614, 2.664, -0.312], [0.0, 0.0, -0.312], [-1.538, 2.664, -0.312], [-3.076, 5.327, -0.312], [-6.152, -3.552, 0.312], [-1.538, 4.44, 0.312], [-4.614, -0.888, 0.312], [-6.152, 1.776, 0.312], [-1.538, -0.888, 0.312], [-3.076, 1.776, 0.312], [-4.614, 4.44, 0.312], [-6.152, -3.552, 2.199], [-1.538, 4.44, 2.199], [-4.614, -0.888, 2.199], [-6.152, 1.776, 2.199], [-1.538, -0.888, 2.199], [-3.076, 1.776, 2.199], [-4.614, 4.44, 2.199], [-1.538, 0.888, 2.83], [-3.076, 3.552, 2.83], [-6.152, -1.776, 2.83], [-1.538, 6.215, 2.83], [-3.076, -1.776, 2.83], [-4.614, 0.888, 2.83], [-6.152, 3.552, 2.83], [-1.531, 0.884, 4.723], [-3.072, 3.559, 4.733], [-6.155, -1.771, 4.732], [-1.538, 6.206, 4.726], [-3.084, -1.772, 4.724], [-4.607, 0.893, 4.724], [-6.152, 3.551, 4.73], [-6.152, -3.546, 5.35], [-1.537, 4.439, 5.376], [-4.623, -0.879, 5.352], [-6.152, 1.767, 5.341], [-1.538, -0.898, 5.337], [-3.061, 1.78, 5.341], [-4.616, 4.447, 5.346], [-1.538, -0.908, 7.22], [-3.05, 1.78, 7.228], [-6.156, 1.764, 7.23], [-4.621, 4.451, 7.239], [-6.149, -3.538, 7.243], [-4.628, -0.867, 7.249], [-1.538, 4.439, 7.298], [-4.606, 2.657, 7.802], [-1.546, 7.993, 7.82], [-3.063, -0.002, 7.825], [-4.618, -2.636, 7.868], [-3.087, 5.32, 7.905], [-1.524, 2.661, 7.922], [-6.16, 0.01, 7.934], [-4.599, 2.641, 9.657], [-0.012, 0.01, 9.679], [-3.035, -0.005, 9.695], [-4.622, -2.593, 9.772], [-3.115, 5.303, 9.845], [-1.509, 2.642, 9.88], [-6.176, 0.032, 9.912], [-4.704, 4.37, 10.368], [-6.166, 1.889, 10.371], [-3.096, 1.743, 10.373], [-1.507, -0.877, 10.416], [-6.062, -3.601, 10.436], [-4.553, -0.796, 10.456], [-1.585, 4.418, 10.558], [-6.041, 3.444, 12.32], [-3.579, 0.244, 12.505], [-3.768, 2.631, 12.663], [-0.96, -0.809, 12.679], [-2.105, 4.323, 12.909], [-0.812, 1.905, 13.284], [-6.099, 0.69, 13.311], [-3.128, -2.374, 13.274], [-2.836, 0.014, 15.205], [-5.911, 3.408, 15.216], [-1.283, 4.277, 15.516], [-0.74, 1.636, 16.065], [-3.839, 5.239, 15.921], [-5.4, 0.769, 16.07], [-3.391, 2.549, 16.868], [-4.8, -1.896, 16.833], [-1.831, 7.012, 16.848], [-0.772, 1.681, 18.797], [-3.846, 5.219, 18.708], [-5.393, 0.779, 18.803], [-3.348, 2.557, 19.604], [-4.861, -1.894, 19.577], [-1.798, 7.003, 19.592], [-5.881, 3.449, 20.424], [-1.299, 4.345, 20.378], [-2.826, -0.122, 20.382], [-3.278, 2.513, 22.345], [-4.951, -1.919, 22.323], [-1.804, 7.085, 22.348], [-5.953, 3.462, 23.159], [-1.293, 4.341, 23.09], [-2.828, -0.128, 23.096]]}, "structure_relaxed_in_r2scan": {"lattice_angstrom": [[-1.538, 7.991, 0.0], [-6.152, -5.327, 0.0], [2.35, -0.227, 38.362]], "species": ["In", "In", "In", "In", "In", "In", "Pt", "Pt", "Pt", "Pt", "Pt", "Si", "Si", "Si", "Si", "Si", "Si", "Si", "C", "C", "C", "C", "C", "C", "C", "Si", "Si", "Si", "Si", "Si", "Si", "Si", "C", "C", "C", "C", "C", "C", "C", "Si", "Si", "Si", "Si", "Si", "Si", "Si", "C", "C", "C", "C", "C", "C", "C", "Si", "Si", "Si", "Si", "Si", "Si", "Si", "C", "C", "C", "C", "C", "C", "C", "Si", "Si", "Si", "Si", "Si", "Si", "Si", "C", "C", "C", "C", "C", "C", "C", "Si", "Si", "Si", "Si", "Si", "Si", "Si", "C", "C", "C", "C", "C", "C", "C", "Si", "Si", "Si", "Si", "Si", "Si", "Si", "C", "C", "C", "C", "C", "C", "C", "Si", "Si", "Si", "Si", "Si", "Si", "Si", "C", "C", "C", "C", "C", "C", "C", "Si", "Si", "Si", "Si", "Si", "Si", "Si", "Pt", "Pt", "Si", "Pt", "Pt", "In", "In", "In", "In", "In", "In", "Pt", "Pt", "Pt", "In", "In", "In", "In", "In", "In", "Pt", "Pt", "Pt", "In", "In", "In", "In", "In", "In", "Pt", "Pt", "Pt"], "cartesian_positions_angstrom": [[-4.674, -2.53, -14.67], [-1.6, 6.327, -14.403], [-3.135, 1.947, -13.922], [-3.747, 4.952, -12.566], [0.051, 0.783, -12.55], [-5.501, -0.335, -12.548], [-1.549, 6.23, -11.408], [-4.912, 2.662, -11.175], [-1.442, 2.899, -11.178], [-4.629, -2.662, -11.05], [-2.899, -0.398, -11.108], [-3.092, 1.705, -9.969], [-6.004, 1.237, -9.738], [-2.077, 4.576, -9.743], [-4.449, 4.412, -9.688], [-4.702, -0.736, -9.669], [-6.268, -3.658, -9.678], [-1.102, -0.47, -9.712], [-3.079, 1.765, -7.969], [-6.157, 1.734, -7.89], [-1.572, 4.458, -7.892], [-1.497, -0.871, -7.883], [-4.644, 4.41, -7.836], [-4.584, -0.902, -7.822], [-6.164, -3.511, -7.825], [-3.086, 3.525, -7.25], [-3.05, -1.785, -7.257], [-6.174, 3.532, -7.256], [-4.594, 0.889, -7.24], [-6.161, -1.75, -7.246], [-1.553, 0.904, -7.238], [-1.538, 6.21, -7.22], [-1.551, 0.892, -5.346], [-3.076, 3.539, -5.352], [-6.157, -1.762, -5.35], [-1.539, 6.214, -5.337], [-3.064, -1.78, -5.356], [-4.607, 0.895, -5.347], [-6.164, 3.542, -5.355], [-6.157, -3.548, -4.729], [-1.542, 4.438, -4.72], [-4.609, -0.887, -4.73], [-6.153, 1.775, -4.72], [-1.539, -0.888, -4.721], [-3.078, 1.776, -4.714], [-4.617, 4.433, -4.732], [-6.152, -3.552, -2.836], [-1.538, 4.44, -2.836], [-4.614, -0.888, -2.836], [-6.152, 1.776, -2.836], [-1.538, -0.888, -2.836], [-3.076, 1.776, -2.836], [-4.614, 4.44, -2.836], [-4.614, -2.664, -2.205], [-6.152, 0.0, -2.205], [-3.076, 0.0, -2.205], [-4.614, 2.664, -2.205], [0.0, 0.0, -2.205], [-1.538, 2.664, -2.205], [-3.076, 5.327, -2.205], [-4.614, -2.664, -0.312], [-6.152, 0.0, -0.312], [-3.076, 0.0, -0.312], [-4.614, 2.664, -0.312], [0.0, 0.0, -0.312], [-1.538, 2.664, -0.312], [-3.076, 5.327, -0.312], [-6.152, -3.552, 0.312], [-1.538, 4.44, 0.312], [-4.614, -0.888, 0.312], [-6.152, 1.776, 0.312], [-1.538, -0.888, 0.312], [-3.076, 1.776, 0.312], [-4.614, 4.44, 0.312], [-6.152, -3.552, 2.199], [-1.538, 4.44, 2.199], [-4.614, -0.888, 2.199], [-6.152, 1.776, 2.199], [-1.538, -0.888, 2.199], [-3.076, 1.776, 2.199], [-4.614, 4.44, 2.199], [-1.538, 0.888, 2.83], [-3.076, 3.552, 2.83], [-6.152, -1.776, 2.83], [-1.538, 6.215, 2.83], [-3.076, -1.776, 2.83], [-4.614, 0.888, 2.83], [-6.152, 3.552, 2.83], [-1.533, 0.887, 4.718], [-3.077, 3.56, 4.727], [-6.159, -1.77, 4.727], [-1.541, 6.212, 4.72], [-3.085, -1.768, 4.722], [-4.614, 0.892, 4.72], [-6.154, 3.553, 4.725], [-6.152, -3.545, 5.346], [-1.541, 4.445, 5.368], [-4.626, -0.879, 5.353], [-6.157, 1.771, 5.341], [-1.539, -0.893, 5.341], [-3.068, 1.78, 5.332], [-4.619, 4.452, 5.346], [-1.539, -0.898, 7.222], [-3.063, 1.782, 7.204], [-6.163, 1.771, 7.225], [-4.629, 4.458, 7.233], [-6.151, -3.538, 7.232], [-4.631, -0.868, 7.247], [-1.544, 4.451, 7.279], [-4.614, 2.664, 7.794], [-1.547, 8.0, 7.837], [-3.069, 0.004, 7.828], [-4.626, -2.635, 7.881], [-3.096, 5.328, 7.903], [-1.532, 2.667, 7.879], [-6.162, 0.015, 7.93], [-4.614, 2.655, 9.634], [-0.015, 0.018, 9.712], [-3.043, 0.006, 9.698], [-4.64, -2.608, 9.799], [-3.13, 5.317, 9.838], [-1.528, 2.669, 9.788], [-6.172, 0.034, 9.899], [-4.708, 4.372, 10.384], [-6.156, 1.882, 10.386], [-3.097, 1.779, 10.307], [-1.522, -0.869, 10.422], [-6.14, -3.562, 10.413], [-4.558, -0.818, 10.472], [-1.589, 4.428, 10.516], [-5.806, 3.278, 12.406], [-3.542, 0.016, 12.557], [-3.547, 2.407, 12.57], [-0.87, -0.926, 12.664], [-2.001, 4.186, 12.867], [-0.637, 1.791, 13.227], [-6.022, 0.632, 13.35], [-2.985, -2.51, 13.337], [-2.849, 0.04, 15.233], [-5.931, 3.425, 15.267], [-1.325, 4.32, 15.504], [-0.74, 1.702, 16.045], [-3.897, 5.288, 16.006], [-5.432, 0.804, 16.102], [-3.414, 2.584, 16.92], [-4.872, -1.854, 16.899], [-1.873, 7.068, 16.887], [-0.779, 1.69, 18.794], [-3.854, 5.225, 18.775], [-5.392, 0.773, 18.83], [-3.407, 2.567, 19.65], [-4.866, -1.871, 19.639], [-1.82, 6.986, 19.616], [-5.938, 3.466, 20.434], [-1.324, 4.337, 20.388], [-2.849, -0.094, 20.448], [-3.229, 2.491, 22.375], [-4.978, -1.918, 22.378], [-1.768, 7.116, 22.371], [-5.916, 3.475, 23.202], [-1.311, 4.362, 23.106], [-2.781, -0.085, 23.179]]}}, {"contact_face": "(111)", "contact_strains_percent": [1.9, 1.9], "area_angstrom2": 73.7, "formula": "C81In32Pt22Si91", "electron_barrier_eV": 1.48, "hole_barrier_eV": 1.65, "interface_energy_J_per_m2": 1.76, "rough_electron_barrier_at_the_opposite_face_eV": 1.26, "k_mesh": [4, 4, 1], "largest_force_eV_per_angstrom": 0.053, "relaxation_settled": true, "thickest_mixed_layer_angstrom": 0.3, "contact_atoms": 54, "contact_atoms_over_3.6_angstrom_from_the_semiconductors": 36, "structure_from_the_learned_potential": {"lattice_angstrom": [[9.227, 0.0, 0.0], [-4.614, 7.991, 0.0], [-2.369, 0.561, 41.104]], "species": ["In", "In", "In", "In", "In", "In", "In", "In", "Pt", "Pt", "Pt", "Pt", "Pt", "Si", "Si", "Si", "Si", "Si", "Si", "Si", "Si", "Si", "C", "C", "C", "C", "C", "C", "C", "C", "C", "Si", "Si", "Si", "Si", "Si", "Si", "Si", "Si", "Si", "C", "C", "C", "C", "C", "C", "C", "C", "C", "Si", "Si", "Si", "Si", "Si", "Si", "Si", "Si", "Si", "C", "C", "C", "C", "C", "C", "C", "C", "C", "Si", "Si", "Si", "Si", "Si", "Si", "Si", "Si", "Si", "C", "C", "C", "C", "C", "C", "C", "C", "C", "Si", "Si", "Si", "Si", "Si", "Si", "Si", "Si", "Si", "C", "C", "C", "C", "C", "C", "C", "C", "C", "Si", "Si", "Si", "Si", "Si", "Si", "Si", "Si", "Si", "C", "C", "C", "C", "C", "C", "C", "C", "C", "Si", "Si", "Si", "Si", "Si", "Si", "Si", "Si", "Si", "C", "C", "C", "C", "C", "C", "C", "C", "C", "Si", "Si", "Si", "Si", "Si", "Si", "Si", "Si", "Si", "C", "C", "C", "C", "C", "C", "C", "C", "C", "Si", "Si", "Si", "Si", "Si", "Si", "Si", "Si", "Si", "C", "C", "C", "C", "C", "C", "C", "C", "C", "Si", "Si", "Si", "Si", "Si", "Si", "Si", "Si", "Si", "Pt", "Pt", "Si", "Pt", "Pt", "Pt", "In", "In", "In", "In", "In", "In", "In", "In", "Pt", "Pt", "Pt", "Pt", "In", "In", "In", "In", "In", "In", "In", "In", "Pt", "Pt", "Pt", "Pt", "In", "In", "In", "In", "In", "In", "In", "In", "Pt", "Pt", "Pt", "Pt"], "cartesian_positions_angstrom": [[-2.928, 6.305, -16.728], [-0.472, 2.232, -16.697], [4.117, 2.119, -16.574], [1.752, 6.138, -16.301], [1.798, 0.966, -15.029], [4.236, 4.64, -14.905], [-1.099, 4.815, -14.873], [6.559, 1.154, -14.794], [-3.231, 6.545, -13.801], [-0.28, 2.222, -13.716], [1.318, 4.632, -13.628], [2.952, 6.838, -13.571], [4.063, 1.431, -13.516], [-0.031, 0.102, -12.477], [1.818, 2.607, -12.453], [1.099, 7.802, -12.377], [-1.507, 7.624, -12.343], [3.242, 4.933, -12.195], [7.398, 2.955, -12.17], [4.849, 3.084, -12.141], [-0.211, 5.524, -12.129], [-2.743, 5.111, -12.107], [-0.012, 0.016, -10.531], [1.579, 2.643, -10.506], [6.088, 0.01, -10.467], [-1.564, 7.956, -10.436], [3.092, 5.304, -10.365], [-1.55, 2.679, -10.34], [4.64, 2.698, -10.317], [0.007, 5.308, -10.293], [-3.061, 5.329, -10.285], [3.053, 7.115, -9.87], [0.019, 1.778, -9.85], [3.09, 1.761, -9.816], [-3.102, 7.122, -9.783], [1.553, 4.406, -9.776], [6.145, 1.767, -9.753], [-0.022, 7.101, -9.736], [4.624, 4.449, -9.676], [-1.53, 4.434, -9.661], [3.07, 7.11, -7.944], [0.01, 1.775, -7.931], [3.078, 1.767, -7.907], [-3.091, 7.115, -7.891], [1.546, 4.42, -7.885], [6.152, 1.766, -7.869], [-0.009, 7.107, -7.864], [4.616, 4.444, -7.821], [-1.537, 4.434, -7.81], [7.698, 0.884, -7.269], [1.542, 6.212, -7.265], [1.538, 0.894, -7.259], [4.602, 6.23, -7.245], [4.612, 0.888, -7.237], [0.01, 3.539, -7.236], [3.077, 3.538, -7.235], [-1.549, 6.223, -7.227], [6.151, 3.541, -7.208], [1.541, 6.214, -5.364], [4.612, 0.889, -5.347], [3.075, 3.546, -5.347], [4.609, 6.222, -5.352], [7.695, 0.886, -5.366], [6.151, 3.546, -5.33], [-1.543, 6.22, -5.342], [1.538, 0.891, -5.36], [0.005, 3.545, -5.347], [3.074, 7.105, -4.726], [6.154, 1.77, -4.722], [4.611, 4.441, -4.722], [-3.08, 7.108, -4.723], [0.002, 1.772, -4.724], [-1.536, 4.438, -4.721], [0.002, 7.103, -4.726], [3.074, 1.774, -4.721], [1.54, 4.438, -4.724], [3.076, 7.103, -2.836], [6.152, 1.776, -2.836], [4.614, 4.44, -2.836], [-3.076, 7.103, -2.836], [0.0, 1.776, -2.836], [-1.538, 4.44, -2.836], [0.0, 7.103, -2.836], [3.076, 1.776, -2.836], [1.538, 4.44, -2.836], [0.0, 0.0, -2.205], [7.69, 2.664, -2.205], [6.152, 5.327, -2.205], [-1.538, 7.991, -2.205], [1.538, 2.664, -2.205], [0.0, 5.327, -2.205], [1.538, 7.991, -2.205], [4.614, 2.664, -2.205], [3.076, 5.327, -2.205], [0.0, 0.0, -0.312], [7.69, 2.664, -0.312], [6.152, 5.327, -0.312], [-1.538, 7.991, -0.312], [1.538, 2.664, -0.312], [0.0, 5.327, -0.312], [1.538, 7.991, -0.312], [4.614, 2.664, -0.312], [3.076, 5.327, -0.312], [3.076, 7.103, 0.312], [6.152, 1.776, 0.312], [4.614, 4.44, 0.312], [-3.076, 7.103, 0.312], [0.0, 1.776, 0.312], [-1.538, 4.44, 0.312], [0.0, 7.103, 0.312], [3.076, 1.776, 0.312], [1.538, 4.44, 0.312], [3.076, 7.103, 2.199], [6.152, 1.776, 2.199], [4.614, 4.44, 2.199], [-3.076, 7.103, 2.199], [0.0, 1.776, 2.199], [-1.538, 4.44, 2.199], [0.0, 7.103, 2.199], [3.076, 1.776, 2.199], [1.538, 4.44, 2.199], [1.538, 6.215, 2.83], [4.614, 0.888, 2.83], [3.076, 3.552, 2.83], [4.614, 6.215, 2.83], [7.69, 0.888, 2.83], [6.152, 3.552, 2.83], [-1.538, 6.215, 2.83], [1.538, 0.888, 2.83], [0.0, 3.552, 2.83], [1.538, 6.213, 4.733], [4.611, 0.89, 4.733], [3.069, 3.548, 4.732], [4.621, 6.216, 4.716], [7.699, 0.894, 4.726], [6.156, 3.558, 4.716], [-1.543, 6.213, 4.724], [1.535, 0.893, 4.734], [0.002, 3.548, 4.734], [3.089, 7.104, 5.329], [6.159, 1.788, 5.329], [4.61, 4.438, 5.329], [-3.075, 7.111, 5.348], [0.004, 1.779, 5.381], [-1.531, 4.437, 5.349], [-0.012, 7.097, 5.344], [3.069, 1.774, 5.368], [1.532, 4.435, 5.368], [6.166, 1.796, 7.206], [3.099, 7.108, 7.206], [4.603, 4.435, 7.207], [-0.019, 7.094, 7.233], [-1.527, 4.436, 7.242], [-3.075, 7.116, 7.242], [1.529, 4.435, 7.277], [3.066, 1.773, 7.277], [0.006, 1.781, 7.306], [1.541, 7.995, 7.744], [6.148, 5.327, 7.792], [3.074, 5.34, 7.843], [4.622, 2.658, 7.843], [-1.541, 2.675, 7.91], [-4.606, 7.985, 7.91], [-0.008, 5.327, 7.91], [-1.543, 7.987, 7.909], [1.545, 2.669, 7.959], [1.539, 7.994, 9.56], [6.129, 5.316, 9.63], [3.066, 5.363, 9.73], [4.636, 2.642, 9.73], [4.625, 7.971, 9.861], [7.677, 2.687, 9.862], [-1.542, 7.972, 9.863], [-0.021, 5.338, 9.863], [1.555, 2.677, 9.922], [4.612, 4.442, 10.3], [6.145, 1.694, 10.362], [2.998, 7.142, 10.363], [0.084, 7.155, 10.38], [-3.065, 6.992, 10.469], [-1.632, 4.508, 10.471], [1.566, 4.499, 10.498], [3.137, 1.776, 10.499], [-0.009, 1.773, 10.523], [1.584, 8.02, 12.218], [-2.922, 5.42, 12.468], [4.039, 4.109, 12.56], [-0.624, 1.418, 12.782], [1.978, 5.287, 12.754], [4.021, 1.736, 12.758], [-0.625, 6.746, 13.366], [1.571, 2.694, 13.468], [6.47, 2.815, 13.547], [4.139, 6.864, 13.55], [-2.908, 5.426, 15.361], [1.735, 5.436, 15.456], [4.032, 1.452, 15.457], [-0.586, 1.437, 15.548], [4.043, 6.77, 16.344], [6.344, 2.781, 16.342], [-0.617, 6.748, 16.203], [1.72, 2.769, 16.311], [-0.586, 4.13, 17.146], [1.745, 0.094, 17.157], [4.035, 4.109, 17.18], [6.306, 0.091, 17.156], [4.026, 6.751, 19.08], [6.316, 2.766, 19.078], [-0.592, 6.768, 19.005], [1.731, 2.768, 19.066], [6.312, 0.089, 19.91], [4.025, 4.086, 19.95], [1.732, 0.097, 19.91], [-0.598, 4.112, 19.891], [-2.894, 5.439, 20.797], [-0.593, 1.436, 20.699], [1.71, 5.428, 20.771], [4.024, 1.42, 20.826], [6.275, 0.066, 22.676], [4.029, 4.069, 22.705], [1.764, 0.093, 22.688], [-0.6, 4.167, 22.665], [4.04, 1.381, 23.595], [1.71, 5.371, 23.495], [-0.573, 1.48, 23.371], [-2.918, 5.469, 23.545]]}, "structure_relaxed_in_r2scan": {"lattice_angstrom": [[9.227, 0.0, 0.0], [-4.614, 7.991, 0.0], [-2.422, 0.538, 41.107]], "species": ["In", "In", "In", "In", "In", "In", "In", "In", "Pt", "Pt", "Pt", "Pt", "Pt", "Si", "Si", "Si", "Si", "Si", "Si", "Si", "Si", "Si", "C", "C", "C", "C", "C", "C", "C", "C", "C", "Si", "Si", "Si", "Si", "Si", "Si", "Si", "Si", "Si", "C", "C", "C", "C", "C", "C", "C", "C", "C", "Si", "Si", "Si", "Si", "Si", "Si", "Si", "Si", "Si", "C", "C", "C", "C", "C", "C", "C", "C", "C", "Si", "Si", "Si", "Si", "Si", "Si", "Si", "Si", "Si", "C", "C", "C", "C", "C", "C", "C", "C", "C", "Si", "Si", "Si", "Si", "Si", "Si", "Si", "Si", "Si", "C", "C", "C", "C", "C", "C", "C", "C", "C", "Si", "Si", "Si", "Si", "Si", "Si", "Si", "Si", "Si", "C", "C", "C", "C", "C", "C", "C", "C", "C", "Si", "Si", "Si", "Si", "Si", "Si", "Si", "Si", "Si", "C", "C", "C", "C", "C", "C", "C", "C", "C", "Si", "Si", "Si", "Si", "Si", "Si", "Si", "Si", "Si", "C", "C", "C", "C", "C", "C", "C", "C", "C", "Si", "Si", "Si", "Si", "Si", "Si", "Si", "Si", "Si", "C", "C", "C", "C", "C", "C", "C", "C", "C", "Si", "Si", "Si", "Si", "Si", "Si", "Si", "Si", "Si", "Pt", "Pt", "Si", "Pt", "Pt", "Pt", "In", "In", "In", "In", "In", "In", "In", "In", "Pt", "Pt", "Pt", "Pt", "In", "In", "In", "In", "In", "In", "In", "In", "Pt", "Pt", "Pt", "Pt", "In", "In", "In", "In", "In", "In", "In", "In", "Pt", "Pt", "Pt", "Pt"], "cartesian_positions_angstrom": [[-2.891, 6.371, -16.747], [-0.413, 2.29, -16.678], [4.156, 2.186, -16.586], [1.768, 6.214, -16.333], [1.862, 1.032, -15.035], [4.298, 4.76, -14.933], [-1.078, 4.876, -14.933], [6.617, 1.199, -14.835], [-3.121, 6.624, -13.774], [-0.219, 2.169, -13.669], [1.263, 4.67, -13.609], [2.921, 6.856, -13.57], [4.146, 1.436, -13.537], [-0.022, 0.069, -12.488], [1.83, 2.686, -12.419], [1.15, 7.857, -12.373], [-1.408, 7.615, -12.33], [3.192, 4.953, -12.194], [7.466, 2.976, -12.175], [4.762, 3.113, -12.139], [-0.301, 5.434, -12.117], [-2.853, 5.058, -12.127], [-0.008, 0.004, -10.533], [1.574, 2.646, -10.48], [6.094, 0.003, -10.466], [-1.55, 7.952, -10.432], [3.08, 5.305, -10.357], [-1.556, 2.677, -10.341], [4.631, 2.701, -10.314], [-0.0, 5.296, -10.286], [-3.071, 5.315, -10.289], [3.058, 7.113, -9.867], [0.016, 1.769, -9.852], [3.086, 1.758, -9.81], [-3.098, 7.113, -9.798], [1.55, 4.402, -9.763], [6.137, 1.767, -9.756], [-0.019, 7.092, -9.737], [4.61, 4.448, -9.667], [-1.541, 4.43, -9.656], [3.069, 7.11, -7.936], [0.005, 1.77, -7.926], [3.075, 1.762, -7.9], [-3.092, 7.11, -7.895], [1.541, 4.417, -7.874], [6.147, 1.763, -7.869], [-0.008, 7.102, -7.862], [4.61, 4.442, -7.815], [-1.543, 4.43, -7.808], [7.694, 0.882, -7.268], [1.542, 6.209, -7.263], [1.534, 0.888, -7.261], [4.601, 6.229, -7.246], [4.608, 0.883, -7.238], [0.006, 3.534, -7.237], [3.071, 3.535, -7.232], [-1.552, 6.22, -7.232], [6.146, 3.538, -7.211], [1.541, 6.212, -5.361], [4.611, 0.886, -5.347], [3.074, 3.542, -5.343], [4.609, 6.22, -5.351], [7.693, 0.884, -5.363], [6.148, 3.544, -5.331], [-1.544, 6.217, -5.344], [1.536, 0.887, -5.36], [0.003, 3.543, -5.346], [3.074, 7.104, -4.725], [6.152, 1.769, -4.722], [4.61, 4.438, -4.722], [-3.081, 7.106, -4.723], [0.0, 1.77, -4.724], [-1.538, 4.436, -4.722], [-0.0, 7.101, -4.726], [3.072, 1.771, -4.721], [1.538, 4.435, -4.724], [3.076, 7.103, -2.836], [6.152, 1.776, -2.836], [4.614, 4.44, -2.836], [-3.076, 7.103, -2.836], [0.0, 1.776, -2.836], [-1.538, 4.44, -2.836], [0.0, 7.103, -2.836], [3.076, 1.776, -2.836], [1.538, 4.44, -2.836], [0.0, 0.0, -2.205], [7.69, 2.664, -2.205], [6.152, 5.327, -2.205], [-1.538, 7.991, -2.205], [1.538, 2.664, -2.205], [0.0, 5.327, -2.205], [1.538, 7.991, -2.205], [4.614, 2.664, -2.205], [3.076, 5.327, -2.205], [0.0, 0.0, -0.312], [7.69, 2.664, -0.312], [6.152, 5.327, -0.312], [-1.538, 7.991, -0.312], [1.538, 2.664, -0.312], [0.0, 5.327, -0.312], [1.538, 7.991, -0.312], [4.614, 2.664, -0.312], [3.076, 5.327, -0.312], [3.076, 7.103, 0.312], [6.152, 1.776, 0.312], [4.614, 4.44, 0.312], [-3.076, 7.103, 0.312], [0.0, 1.776, 0.312], [-1.538, 4.44, 0.312], [0.0, 7.103, 0.312], [3.076, 1.776, 0.312], [1.538, 4.44, 0.312], [3.076, 7.103, 2.199], [6.152, 1.776, 2.199], [4.614, 4.44, 2.199], [-3.076, 7.103, 2.199], [0.0, 1.776, 2.199], [-1.538, 4.44, 2.199], [0.0, 7.103, 2.199], [3.076, 1.776, 2.199], [1.538, 4.44, 2.199], [1.538, 6.215, 2.83], [4.614, 0.888, 2.83], [3.076, 3.552, 2.83], [4.614, 6.215, 2.83], [7.69, 0.888, 2.83], [6.152, 3.552, 2.83], [-1.538, 6.215, 2.83], [1.538, 0.888, 2.83], [0.0, 3.552, 2.83], [1.536, 6.206, 4.73], [4.61, 0.882, 4.73], [3.066, 3.541, 4.725], [4.617, 6.208, 4.714], [7.695, 0.885, 4.723], [6.152, 3.55, 4.714], [-1.544, 6.206, 4.721], [1.532, 0.886, 4.73], [-0.0, 3.539, 4.73], [3.086, 7.097, 5.333], [6.157, 1.778, 5.333], [4.606, 4.428, 5.329], [-3.079, 7.104, 5.349], [-0.001, 1.769, 5.381], [-1.534, 4.428, 5.348], [-0.012, 7.09, 5.347], [3.066, 1.767, 5.365], [1.529, 4.427, 5.365], [6.161, 1.776, 7.208], [3.091, 7.094, 7.208], [4.599, 4.419, 7.2], [-0.019, 7.082, 7.234], [-1.533, 4.423, 7.236], [-3.08, 7.101, 7.236], [1.522, 4.42, 7.266], [3.061, 1.758, 7.266], [-0.001, 1.764, 7.303], [1.538, 7.979, 7.767], [6.14, 5.311, 7.796], [3.067, 5.322, 7.836], [4.615, 2.639, 7.84], [-1.548, 2.663, 7.912], [-4.612, 7.967, 7.915], [-0.014, 5.313, 7.909], [-1.547, 7.972, 7.909], [1.54, 2.654, 7.953], [1.539, 7.973, 9.597], [6.116, 5.295, 9.631], [3.06, 5.33, 9.712], [4.625, 2.621, 9.72], [4.62, 7.95, 9.865], [7.669, 2.674, 9.86], [-1.546, 7.954, 9.851], [-0.027, 5.32, 9.854], [1.547, 2.656, 9.9], [4.599, 4.412, 10.288], [6.136, 1.694, 10.362], [3.007, 7.098, 10.378], [0.067, 7.129, 10.39], [-3.065, 6.976, 10.462], [-1.636, 4.494, 10.473], [1.551, 4.474, 10.478], [3.12, 1.75, 10.495], [-0.016, 1.756, 10.52], [1.609, 8.062, 12.254], [-2.902, 5.44, 12.464], [4.132, 4.176, 12.59], [-0.588, 1.479, 12.782], [2.062, 5.35, 12.677], [4.044, 1.806, 12.731], [-0.69, 6.846, 13.337], [1.595, 2.773, 13.444], [6.485, 2.828, 13.584], [4.184, 6.929, 13.556], [-2.864, 5.468, 15.378], [1.773, 5.482, 15.399], [4.073, 1.52, 15.443], [-0.557, 1.491, 15.552], [4.066, 6.815, 16.314], [6.358, 2.849, 16.343], [-0.584, 6.832, 16.109], [1.742, 2.835, 16.31], [-0.575, 4.212, 17.118], [1.76, 0.149, 17.141], [4.039, 4.167, 17.2], [6.319, 0.139, 17.148], [4.042, 6.764, 19.055], [6.335, 2.785, 19.06], [-0.56, 6.796, 18.959], [1.765, 2.808, 19.053], [6.327, 0.112, 19.909], [4.041, 4.113, 19.998], [1.73, 0.141, 19.89], [-0.586, 4.147, 19.871], [-2.892, 5.494, 20.778], [-0.607, 1.478, 20.692], [1.692, 5.474, 20.772], [4.013, 1.444, 20.818], [6.268, 0.079, 22.681], [4.054, 4.085, 22.742], [1.776, 0.116, 22.698], [-0.59, 4.2, 22.67], [4.045, 1.423, 23.594], [1.722, 5.391, 23.499], [-0.586, 1.518, 23.372], [-2.912, 5.498, 23.533]]}}], "notes_on_the_results": {"notes": ["the search could add or remove atoms at the chemical potentials given, as if from a reservoir, and the interface energy includes what that gained; had the two crystals been their only source, with pure elements left over, the same cells would give 2.78 J/m², or less if those elements reacted in turn"]}, "run_times": ["structure search with the learned potential PET-MAD, 2 runs (162 to 226 atoms): 834 to 1,043 s each on 16 vCPUs (AMD EPYC).", "r²SCAN relaxation in our DFT code, 2 runs (162 to 226 atoms): 290 to 1,070 s each on 16 vCPUs (AMD EPYC, Intel Xeon).", "r²SCAN single point in our DFT code (162 atoms): 438 s on 16 vCPUs (AMD EPYC).", "r²SCAN single point in our DFT code (226 atoms): 275 s on 16 vCPUs (AMD EPYC)."]}